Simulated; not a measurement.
{"formula": "CoO", "space_group": "R-3m", "property": "the elastic constants, and the bulk, shear and Young's moduli", "method": {"name": "small strains, starting from the crystal as relaxed in optB88-vdW", "program": "VASP 6.6.1", "run_in": "optB88-vdW", "as_run": ["VASP strained the relaxed crystal, in optB88-vdW."], "by_quantity": ["bulk modulus: optB88-vdW, Hill's mean", "elastic constant C₁₁, elastic constant C₁₂, elastic constant C₁₃, elastic constant C₃₃, elastic constant C₄₄, elastic constant C₆₆: optB88-vdW; in the listed cell's axes, as a mean over any domains of the calculated R-3m structure"], "in_general": "The cell is strained slightly along each independent direction, its atoms are relaxed, and the elastic constants are read from the stresses, in the ground state's own method and magnetic order. The moduli are Hill's means for a dense polycrystal at 0 K. They say how a perfect crystal gives at first, and nothing of when it yields or breaks. Our DFT code, VASP or ABINIT gives the forces and stresses, and our own scripts fit the constants to them. Outside our DFT code they also relax the atoms, and they correct VASP's stress for its cutoff.", "caveats": ["The ground state's runs didn't search the filling of the open d or f shell, so a state of lower energy, perhaps with a gap, may have been missed."]}, "notes": ["VASP strained the relaxed crystal, in optB88-vdW."], "structure": {"cell": {"a": 2.823, "c": 7.968}, "sites": [["Co", "3a", 0, 0, 0], ["O", "3b", 0, 0, 0.5]], "relaxed_in": "optB88-vdW", "starting_structure": "a measured one from the Crystallography Open Database"}, "values": {"bulk_modulus_in_GPa": 198, "shear_modulus_in_GPa": 76, "Young's_modulus_in_GPa": 201}, "notes_on_the_results": {"notes": ["Elastic constants in GPa (atoms relaxed under strains of about 2%, x along a and y in the plane of a and b): C₁₁ = 258, C₁₂ = 120, C₁₃ = 180, C₃₃ = 382, C₄₄ = 93.8, C₁₄ = −21.0.", "A polycrystal, by Hill's mean: bulk modulus 198 GPa, shear modulus 75.6 GPa, Young's modulus 201 GPa, Poisson's ratio 0.33."]}, "run_times": {"this_calculation": ["The learned potential PET-OMat, finite-difference Hessian to precondition DFT's relaxation, 5 runs (4 atoms): 1 s each on 4 vCPUs, summing to 5 s.", "VASP, optB88-vdW relaxation in a fixed cell for the elastic constants, 5 runs (4 atoms, 26×26×26 k-mesh, spin-polarised, 1 step): 15 min to 1.7 h each on 16 vCPUs, summing to 6.2 h.", "Together these used 99 vCPU-hours."]}}